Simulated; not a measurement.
{"formula": "Sr2CoOsO6", "space_group": "P-1", "property": "altermagnetism and spin splitting", "method": {"name": "r²SCAN+U (U = 2.3 eV on Co)", "program": "dft", "known_error": "Its classing of a given order agreed with a second analysis for all 137 antiferromagnets in our tests, so it is as sure as the calculated order and structure."}, "notes": ["In the calculated order, spins are opposed in all of the Co–Os pairs at 3.90 Å and in none at 4.04 Å. The real crystal's pattern can be another.", "The values leave out spin–orbit coupling.", "The remaining notes are on the crystal's structure and ground state.", "The ground state's two gaps alone don't show whether spin–orbit coupling has inverted the bands.", "The magnetic orders were compared without spin–orbit coupling, which is strong on Os, and can change which is lowest.", "r²SCAN+U can choose the wrong magnetic order, or give one to a crystal that really has none.", "With a U, an order of the d orbitals can distort a crystal far more than it really does."], "caution": "The crystal's structure or ground state is in some doubt; see the notes after the results.", "values": {"is_altermagnet": false, "largest_spin_moment_within_a_sphere_μB": 2.62}, "structure": {"cell": {"a": 5.495, "b": 5.542, "c": 5.587, "alpha": 119.35, "beta": 119.03, "gamma": 90.2}, "sites": [["Sr", "2i", 0.2507, 0.7473, 0.5005], ["Co", "1a", 0, 0, 0], ["Os", "1e", 0.5, 0.5, 0], ["O", "2i", 0.2122, 0.2865, 0.9806], ["O", "2i", 0.2539, 0.2875, 0.5179], ["O", "2i", 0.314, 0.7949, 0.038]], "relaxed_in": "r²SCAN+U (U = 2.3 eV on Co)", "starting_structure": "a calculated one from the Materials Project"}, "ground_state": {"method": "r²SCAN+U", "program": "dft", "energy_above_hull_meV_per_atom": 0, "magnetic_order": "antiferromagnetic"}, "notes_on_the_results": {"notes": ["It isn't an altermagnet, since a translation takes one spin's atoms to the other's, which makes the two spins' bands the same at every k-point. None of the orders that were searched is one.", "The remaining notes are on the crystal's structure and ground state.", "The crystal's relaxation began in space group I4/m with 10 atoms in the primitive cell, and didn't keep that symmetry.", "The crystal comes out as a metal with its U, which suits insulators: a U favours moments, and an order of charges or orbitals that would open a gap can be missed."]}}